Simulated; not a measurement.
{"formula": "FeSb2O4", "space_group": "Pbam", "property": "the optical frequencies, with the atoms that move in each", "method": {"name": "lattice dynamics at Γ, starting from the crystal as relaxed in PBE", "program": "our DFT code", "run_in": "PBE", "as_run": ["Our DFT code calculated the vibrations at Γ by perturbation theory in PBE, for the relaxed crystal, in its magnetic order."], "in_general": "The harmonic frequencies at the zone centre of the primitive cell are calculated in the ground state's own method and magnetic order, for a metal or an insulator. They leave out the longitudinal shift, anharmonicity and the rest of the zone, so they can't show that a crystal is stable. Against 15 or more crystals' measurements, r²SCAN's and HSE06's highest frequency was typically 2 or 3% off, more if soft. Our DFT code gives the force constants, or VASP the forces on displaced atoms, from which our own scripts take them. The scripts impose the crystal's symmetry and the acoustic sum rule, and find the modes."}, "notes": ["Our DFT code calculated the vibrations at Γ by perturbation theory in PBE, for the relaxed crystal, in its magnetic order."], "values": {"lowest_optical_vibration_at_Γ_in_cm⁻¹": 41, "highest_vibration_at_Γ_without_the_longitudinal_shift_in_cm⁻¹": 677}, "structure": {"cell": {"a": 8.57, "b": 8.945, "c": 5.877}, "sites": [["Fe", "4e", 0, 0, 0.223], ["Sb", "4g", 0.1573, 0.3276, 0], ["Sb", "4h", 0.178, 0.6758, 0.5], ["O", "4g", 0.1502, 0.1074, 0], ["O", "4h", 0.0959, 0.1373, 0.5], ["O", "8i", 0.1812, 0.8338, 0.249]], "relaxed_in": "PBE", "starting_structure": "a measured one from the Crystallography Open Database"}, "notes_on_the_results": {"notes": ["Optical vibrations at Γ in cm⁻¹, each with the element that has the largest share of its kinetic energy: 41 (83% Sb), 41 (70% Sb), 44 (83% Sb), 45 (79% Sb), 61 (80% Sb), 70 (80% Sb), 81 (76% Sb), 82 (75% Sb), 83 (51% O), 87 (83% Sb), 89 (72% Sb), 91 (90% O), 93 (80% O), 97 (85% Sb), 107 (58% O), 110 (82% Sb), 111 (93% Sb), 118 (68% Sb), 121 (52% Fe), 134 (71% Sb), 134 (54% Sb), 135 (48% Sb), 143 (62% Sb), 149 (45% O), 152 (55% O), 154 (56% O), 160 (80% Sb), 162 (80% Sb), 166 (53% O), 174 (80% Fe), 177 (90% Sb), 182 (53% Fe), 183 (73% Fe), 202 (40% Fe), 207 (41% Fe), 210 (56% Fe), 218 (68% Fe), 230 (45% O), 232 (90% O), 237 (46% O), 237 (75% O), 245 (65% O), 257 (54% O), 259 (74% O), 267 (82% O), 269 (80% O), 284 (78% O), 292 (73% O), 313 (84% O), 315 (85% O), 326 (72% O), 341 (56% O), 345 (60% O), 354 (88% O), 360 (98% O), 361 (90% O), 361 (84% O), 424 (93% O), 429 (89% O), 433 (95% O), 438 (96% O), 444 (89% O), 447 (87% O), 449 (97% O), 483 (92% O), 525 (93% O), 525 (93% O), 528 (93% O), 528 (93% O), 540 (92% O), 543 (93% O), 543 (92% O), 562 (94% O), 570 (92% O), 583 (92% O), 592 (95% O), 636 (91% O), 639 (94% O), 648 (94% O), 651 (93% O), 677 (93% O). In a polar crystal these are the transverse frequencies.", "Each element's frequency in cm⁻¹, if one of its atoms moved in every primitive cell, all in step, with the other atoms held, as a root mean square over sites and directions: Fe 204, Sb 195 and O 409. The root mean square of all the frequencies at Γ, with the three acoustic ones as zero, is 335 cm⁻¹."]}, "run_times": {"this_calculation": ["Our DFT code, PBE DFPT Γ-point phonons with their ground state (28 atoms, 90 k-points, spin-polarised): 3.9 h on 16 vCPUs (Intel Xeon).", "Our DFT code, PBE DFPT Γ-point phonons with their ground state (28 atoms, 350 k-points, spin-polarised): 10 h on 32 vCPUs (Intel Xeon).", "Together these used 385 vCPU-hours."]}}